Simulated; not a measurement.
{"fragment": "Ir(CH2CHCH2)", "formula": "IrC3H5", "covered_by": "Si*, 24 in the cell, or 15.3 a nm²", "face": "IrSi(011)", "about": "Part of a network of reactions for the thermal atomic layer deposition of IrSi on itself. The slab was cut from the crystal at rev-vdW-DF2's lattice (a = 5.556, b = 3.295, c = 6.265 Å), and is 7.4 Å thick, with its lowest 50% of atoms held and Si outermost. In rev-vdW-DF2 it had the lowest surface energy, by only 1 to 3%, of 38 endings of 9 low-index faces that aren't polar, each in its smallest cell, at chemical potentials midway between those of the film's equilibria with its two neighbouring solids. In rev-vdW-DF2's tests of this slab with Cl, CO and an adatom, a finer k-mesh than the energies' moved an energy of adsorption by up to 0.03 eV (1.6%), and more held layers by 0.07 eV (4.1%), where the percentages are of those energies' mean size.", "method": "Plane-wave PAW DFT in our DFT code. rev-vdW-DF2 made the structures and vibrations, from starts that learned potentials proposed, and r²SCAN+rVV10, optB88-vdW and RPBE are single points on those structures. optB88-vdW is close kin to rev-vdW-DF2, so their agreement shows little. RPBE has no dispersion, so it binds large fragments too weakly, to the slab and to each other. A star marks what is adsorbed. Energies are electronic, with no zero-point energy unless they say so. PET-MAD ran with D3 dispersion. The slab is Ir48Si48, with its lowest 48 atoms held, in a cell of 1.57 nm² by 27.5 Å, with a dipole correction. Its k-mesh is 2×2 shifted for structures and 2×2 shifted for energies, which are extrapolated from a Gaussian smearing of 0.2 eV. Each energy had a search for lower electronic states. rev-vdW-DF2's also tested for a magnet, and the other methods have spin only where it found one. In a bond or a structure the slab's atoms are marked (s) and the layer's (l), and z is from the slab's highest atom under the layer alone. Atoms count as bonded within 1.22 times the sum of their covalent radii plus 0.1 Å, and hollows of different stacking aren't told apart. Wavenumbers are with the slab held still, so by the reduced mass the stretch of a bond to one of its atoms is too low, by up to about half where that atom is much the lighter. The layer is held still too, so the stretch of a heavy atom's bond to one of its light atoms can be several times too low. The layer serves as the surface. Its atoms stay near their places in the lowest arrangement found in which all touch the slab, and none of the slab's moves by over about 1.8 Å. Each energy is taken against that layer alone. Whatever the equation names is added to the whole layer. Whether such a layer would form, or last at a process's temperature, isn't tested here.", "the_layer_alone_in_rev-vdW-DF2": {"copies_by_their_bonds": {"Si to 2 Ir and 1 Si": 7, "Si to 1 Si": 7, "Si to 1 Ir and 1 Si": 6, "Si to 1 Ir and 2 Si": 3, "Si to 2 Ir": 1}, "contacts_of_bonding_length_between_copies": {"Si–Si": 36}}, "known_errors": ["Against 9 binding energies of H, O and small molecules on Ru, Rh and Ir, derived from measurements, the mean absolute error was 0.33 eV (29% of the mean size) in rev-vdW-DF2, 0.49 (43%) in r²SCAN+rVV10, 0.33 (29%) in optB88-vdW and 0.29 (25%) in RPBE. In rev-vdW-DF2, all of them were too strong. RPBE's error is mostly that of NH₃ and two alkanes, which it binds too weakly or not at all. In rev-vdW-DF2, 7 differences between them of over 0.2 eV (0.61 on average) were 25% off, and 100% had the right sign. So rev-vdW-DF2 missed our pass mark (0.2 eV and 25%, with differences under 50% off and 85% right in sign). Trends between faces are barely tested. No measured case had a halogen, a precursor or a large ligand, or was on Mo or a compound.", "In all 26 whole reactions that were checked against tabulated enthalpies (of metal halides, carbonyls and RuO₄), all four methods put the way from the gaseous precursor to the film too far uphill, by a mean 1.6 to 1.9 eV a molecule (47% to 57% of the mean size). Their spread doesn't show this error, and how it's shared among the steps is unknown.", "That check is of clean faces. Among spectators only two values were checked, water's binding among O on Ru and CO's barrier to burning among O on Rh (with 0.44 of a layer, against the measured 0.5), and the mean absolute error was 0.18 eV (20% of the mean size) in rev-vdW-DF2, 0.33 (37%) in r²SCAN+rVV10, 0.18 (21%) in optB88-vdW and 0.27 (30%) in RPBE. These are too few for a pass.", "A lower arrangement may exist. A fragment that is no step's reactant has seldom had such a start.", "Of 161 random states and tops on covered faces, a search twice as long from another seed found one lower by over 0.1 eV for 29 (18%), by 1.12 eV at most, and only a higher one for 25. It found one for 1 of the 2 that had none.", "In 14 random cases with no spin in the narrower cells, VASP's r²SCAN+rVV10 gave the saddles' heights over their two ends within 0.008 eV of this program's on average (1.0% of their mean size), and 0.04 eV at worst."], "search": "The learned potential PET-MAD relaxed 112 starts, and then 64 changes to the lowest. Another learned potential relaxed the lowest again, with more starts. DFT relaxed 7 of the proposed structures. The given state is from one that was taken from the path of a step.", "reaction": "Ir(solid) + 3 CH4(g) → Ir(CH2CHCH2)* + 3.5 H2(g)", "its_energy_eV": {"covered": {"rev-vdW-DF2": 0.39, "r²SCAN+rVV10": 0.4, "optB88-vdW": 0.42, "RPBE": 1.27, "range": "0.88 eV, 142% of their mean size (0.03 eV without RPBE)", "signs": "agree"}, "clean": {"rev-vdW-DF2": 2.35, "r²SCAN+rVV10": 2.5, "optB88-vdW": 2.36, "RPBE": 3.1}}, "rise_from_the_clean_face_eV": {"rev-vdW-DF2": -1.96, "r²SCAN+rVV10": -2.1, "optB88-vdW": -1.93, "RPBE": -1.83, "range": "0.27 eV, 14% of their mean size (0.17 eV without RPBE)", "signs": "agree"}, "in_rev-vdW-DF2": {"bonded": "Ir to 1 Ir and 6 Si; C to 1 Si", "bonded_on_the_clean_face": "Ir to 4 Ir and 2 Si", "bonds_to_the_slab_Å": {"Ir1–Si(l)": [2.42, 2.46, 2.51, 2.52, 2.58], "Ir1–Si(s)": [2.45], "Ir1–Ir(s)": [2.93], "C2–Si(l)": [1.92]}, "own_bonds_Å": {"C2–H3": 1.1, "C2–H4": 1.1, "Ir1–C5": 2.4, "C2–C5": 1.5, "C5–H6": 1.09, "Ir1–C7": 2.25, "C5–C7": 1.41, "C7–H8": 1.09, "C7–H9": 1.09}, "bader_charge_e": -1.63, "bader_charges_e": {"Ir1": -1.05, "C2": -0.61, "H3": 0.04, "H4": 0.03, "C5": -0.08, "H6": 0.05, "C7": -0.1, "H8": 0.04, "H9": 0.05}, "work_function_eV": {"the_layer_alone": 4.74, "with_it": 4.52}, "structure_Å": "Ir1 0.00 0.00 1.80; C2 -1.39 1.46 4.26; H3 -1.44 2.42 4.78; H4 -1.99 0.71 4.79; C5 0.01 1.00 3.98; H6 0.78 1.77 3.94; C7 0.40 -0.35 3.99; H8 -0.28 -1.11 4.39; H9 1.47 -0.60 4.08; Ir(s) -0.67 -0.89 -0.90; Si(s) -0.49 1.38 -0.16; Si(l) -2.18 -1.11 2.07; Si(l) 0.30 -2.25 0.96; Si(l) -1.84 1.59 2.40; Si(l) 2.33 -0.74 1.19; Si(l) 1.87 1.59 1.00"}, "doubts": ["Some of these results are doubtful; see the notes after them."], "notes_on_the_results": {"doubts": ["Ir(CH2CHCH2)* moves an atom of the slab or the layer by 1.53 Å, so it doesn't simply lie on the face as that was cut.", "In rev-vdW-DF2 1 of 7 starts of Ir(CH2CHCH2)* didn't stay as they were. The lowest of those moved an atom of the surface by 1.7 Å, 0.94 eV above the given state.", "The layer itself may not last. In rev-vdW-DF2 a structure of it in which a copy rose out of contact with the slab lay 0.23 eV lower, and was set aside."]}, "run_times": ["a search for a fragment's layers with the learned potential PET-MAD (132 atoms): 5,184 s on 16 vCPUs (AMD EPYC).", "anneals by molecular dynamics, and relaxations with a learned potential, and not DFT (120 atoms): 86 s on one shared H100.", "relaxations with a learned potential, and not DFT, 2 runs (120 to 129 atoms): 2 to 27 s each on one shared H100.", "rev-vdW-DF2 relaxation of a slab in our DFT code, 12 runs (120 to 129 atoms): 141 to 1,337 s each on 16 vCPUs (AMD EPYC, Intel Xeon).", "rev-vdW-DF2 single point on a slab in our DFT code, with a search for lower electronic states, 4 runs (120 to 129 atoms): 59 to 614 s each on 16 vCPUs (AMD EPYC, Intel Xeon).", "a search for a fragment's poses with the learned potential PET-MAD (129 atoms): 1,106 s on 16 vCPUs (AMD EPYC).", "r²SCAN+rVV10 single point on a slab in our DFT code, with a search for lower electronic states, 2 runs (120 to 129 atoms): 219 to 292 s each on 16 vCPUs (AMD EPYC).", "optB88-vdW single point on a slab in our DFT code, with a search for lower electronic states, 2 runs (120 to 129 atoms): 71 to 95 s each on 16 vCPUs (Intel Xeon).", "RPBE single point on a slab in our DFT code, with a search for lower electronic states, 2 runs (120 to 129 atoms): 59 to 157 s each on 16 vCPUs (Intel Xeon).", "rev-vdW-DF2 force constants of an adsorbate by finite differences in our DFT code, 2 runs (129 atoms): 879 to 903 s each on 16 vCPUs (AMD EPYC, Intel Xeon)."]}